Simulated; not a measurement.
{"formula": "In7Sn2Bi3", "space_group": "P2/m", "property": "relaxed structure and formation energy", "method": {"name": "r²SCAN+rVV10", "program": "dft"}, "notes": ["A learned potential took the relaxation's first steps, and DFT finished it. No distortion of lower symmetry was looked for, except any that an order of spins or orbitals brings, so the crystal may be unstable against one.", "The values with spin–orbit coupling rest on a further run, with no atom moved. All the others leave it out.", "The hull is built from a list of measured and predicted phases of these elements, in the same method. Most of those were relaxed by a learned potential and then loosely by DFT, which in a few left the potential's cell as it was.", "Without spin–orbit coupling, which lowers free atoms of Tl, Pb, Bi and Po, the cohesive energy is too high.", "The states at the Fermi level are averaged over about 0.1 eV.", "A label such as In1 counts that element's sites, in the structure's order.", "The formation energy is relative to fcc In, grey Sn and rhombohedral Bi.", "Our list of phases has no other structure of this formula, so none was compared."], "caution": "Some of these results are doubtful; see the notes after them.", "values": {"formation_energy_eV_per_atom": 0.081, "energy_above_hull_meV_per_atom": 101, "cohesive_energy_eV_per_atom": 2.68, "band_gap_eV": 0.0, "states_at_fermi_level_per_eV_per_atom": 0.44, "unenhanced_sommerfeld_coefficient_mJ_per_K2_per_mol_of_atoms": 1.05, "density_g_per_cm3": 8.26, "volume_Å3_per_atom": 27.94, "magnetic_order": "none", "formation_energy_with_spin_orbit_eV_per_atom": 0.077, "band_gap_with_spin_orbit_eV": 0.0, "states_at_fermi_level_with_spin_orbit_per_eV_per_atom": 0.45, "dimensions_of_bonding": 3, "is_polar": false, "nearest_neighbours_Å": {"In–In": 3.12, "In–Sn": 3.14, "In–Bi": 3.19, "Bi–Bi": 3.22}, "neighbours": {"In1": "8 In (2 at 3.16, 2 at 3.22 and 4 at 3.37 Å) and 4 Bi at 3.59 Å [cuboctahedron]", "In2": "5 In (1 at 3.16, 2 at 3.22 and 2 at 3.39 Å), 3 Bi (1 at 3.19 and 2 at 3.52 Å) and 2 Sn at 3.47 Å", "In3": "1 Sn at 3.19 Å, 6 In (2 at 3.22, 2 at 3.37 and 2 at 3.39 Å) and 3 Bi (1 at 3.23 and 2 at 3.39 Å)", "In4": "4 In (1 at 3.12, 2 at 3.22 and 1 at 3.32 Å), 2 Sn at 3.14 and 3.20 Å and 2 Bi at 3.50 Å", "Sn": "5 In at 3.14 to 3.47 Å, 2 Sn at 3.22 Å and 4 Bi (2 at 3.44 and 2 at 3.74 Å)", "Bi1": "2 Bi at 3.22 Å and 10 In (2 at 3.23, 4 at 3.52 and 4 at 3.59 Å) [cuboctahedron]", "Bi2": "5 In (1 at 3.19, 2 at 3.39 and 2 at 3.50 Å), 2 Bi at 3.22 Å and 4 Sn (2 at 3.44 and 2 at 3.74 Å)"}, "lowest_mixture_of_other_formulas": [{"formula": "InBi", "space_group": "F-43m", "share_of_atoms": 0.5, "formation_energy_eV_per_atom": -0.04, "structure_is_from": "the Materials Project"}, {"formula": "In", "share_of_atoms": 0.333}, {"formula": "Sn", "share_of_atoms": 0.167}], "energy_above_that_mixture_meV_per_atom": 101}, "structure": {"cell": {"a": 6.405, "b": 3.225, "c": 16.255, "beta": 93.05}, "sites": [["In", "1a", 0, 0, 0], ["In", "2m", 0.2331, 0, 0.8333], ["In", "2n", 0.2311, 0.5, 0.1626], ["In", "2n", 0.2589, 0.5, 0.5103], ["Sn", "2n", -0.011, 0.5, 0.6658], ["Bi", "1e", 0.5, 0.5, 0], ["Bi", "2m", 0.4834, 0, 0.322]], "relaxed_in": "r²SCAN+rVV10", "before_relaxation": {"source": "a calculated one from the Alexandria database", "space_group": "P2/m", "cell": {"a": 6.052, "b": 3.382, "c": 17.157, "beta": 95.1}, "sites": [["In", "1a", 0, 0, 0], ["In", "2m", 0.2871, 0, 0.8333], ["In", "2n", 0.2021, 0.5, 0.1639], ["In", "2n", 0.2504, 0.5, 0.4898], ["Sn", "2n", 0.1033, 0.5, 0.6687], ["Bi", "1e", 0.5, 0.5, 0], ["Bi", "2m", 0.3974, 0, 0.3259]]}}, "notes_on_the_results": {"notes": ["The crystal's relaxation moved far from the starting structure.", "The InBi in the mixture lies 13 meV per atom below a measured form, which is in space group P4/nmm (COD 9008957).", "No lower state came from starting with parallel or opposed spins."], "on_the_method": {"known_error": "On compounds with a large volume per atom in our tests, it missed measured formation enthalpies by 0.06 eV per atom and volumes by 1.7% on average. Its competing phases and elements may have used any of our builds. Put on one zero, their energies agreed within 0.13 meV per atom in nine of ten, but about one magnetic run in fifty ended in another state."}}, "run_times": {"relaxation_and_ground_state": ["The learned potential PET-MAD, first guess at the structure, which DFT may not use (12 atoms): 17 s on 4 vCPUs (AMD EPYC).", "r²SCAN+rVV10 single point (12 atoms, 30 k-points, spin-polarised): 20 s on 4 vCPUs (AMD EPYC).", "r²SCAN+rVV10 single point, 11 runs (light settings): from 7 s (12 atoms, 108 k-points) to 28 s (24 atoms, 60 k-points, spin-polarised) on 16 vCPUs (AMD EPYC), summing to 2.6 min.", "r²SCAN+rVV10 relaxation, 2 runs (12 atoms): 47 s (264 k-points, 11 steps) and 48 s (120 k-points, 13 steps) on 16 vCPUs (AMD EPYC).", "r²SCAN+rVV10 single point with band energies (12 atoms, 140 k-points, bands at 211 k-points): 19 s on 16 vCPUs (AMD EPYC).", "r²SCAN+rVV10 single point with density of states (12 atoms, 70 k-points, 560-point k-mesh for the density of states): 16 s on 16 vCPUs (AMD EPYC).", "r²SCAN+rVV10+SOC single point with density of states (12 atoms, 70 k-points, 560-point k-mesh for the density of states): 54 s on 16 vCPUs (AMD EPYC).", "Together these used 93 vCPU-minutes."]}}